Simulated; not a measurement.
{"formula": "ZrNi2B2", "space_group": "Cmc2_1", "property": "electric field gradients and quadrupole couplings", "method": {"name": "r²SCAN", "program": "our DFT code", "known_error": "In our tests on 74 crystals, 83 quadrupole couplings of various elements lay typically 10% from the measured ones, and within 25% four times in five, though small ones can be far off."}, "notes": ["The gradients are for atoms at rest. Vzz is the tensor's principal value of largest size. A coupling is the size of eQVzz/h, for the isotope's tabulated quadrupole moment Q (Stone, IAEA, INDC(NDS)-0833, 2021). A site's number counts its element's sites in the structure's order."], "caution": "Some of these results are doubtful; see the notes after them.", "values": {"sites": {"Zr": {"Vzz_1e21_V_per_m2": 1.97, "asymmetry": 0.81, "isotope": "91Zr", "quadrupole_coupling_size_MHz": 8.4, "highest_NQR_line_MHz": 2.29}, "Ni1": {"Vzz_1e21_V_per_m2": 1.08, "asymmetry": 0.36, "isotope": "61Ni", "quadrupole_coupling_size_MHz": 4.24, "highest_NQR_line_MHz": 2.16}, "Ni2": {"Vzz_1e21_V_per_m2": 2.24, "asymmetry": 0.77, "isotope": "61Ni", "quadrupole_coupling_size_MHz": 8.76, "highest_NQR_line_MHz": 4.8}, "B1": {"Vzz_1e21_V_per_m2": -0.2, "asymmetry": 0.75, "Vzz_axis": "towards a neighbouring B", "isotope": "11B", "quadrupole_coupling_size_MHz": 0.2, "highest_NQR_line_MHz": 0.109}, "B2": {"Vzz_1e21_V_per_m2": -0.22, "asymmetry": 0.46, "Vzz_axis": "at 14° to its shortest bond (to B)", "isotope": "11B", "quadrupole_coupling_size_MHz": 0.219, "highest_NQR_line_MHz": 0.113}}}, "structure": {"cell": {"a": 3.346, "b": 9.758, "c": 6.38}, "sites": [["Zr", "4a", 0, 0.0826, 0], ["Ni", "4a", 0, 0.1939, 0.392], ["Ni", "4a", 0, 0.3811, 0.1466], ["B", "4a", 0, 0.2594, 0.6982], ["B", "4a", 0, 0.4257, 0.8112]], "relaxed_in": "r²SCAN", "starting_structure": "a calculated one from the Alexandria database"}, "ground_state": {"method": "r²SCAN", "program": "our DFT code", "energy_above_hull_meV_per_atom": 52, "magnetic_order": "none"}, "notes_on_the_results": {"notes": ["By Löwdin's projections, B1's p orbital along the axis of Vzz holds 0.94 electrons, and the two across it 0.95 each on average; B2's p orbital along the axis of Vzz holds 0.94 electrons, and the two across it 0.95 each on average. These counts move charge from anions to cations, so they compare only between sites with like neighbours, and to about 0.03 electron. In our tests an imbalance of under 0.2 electron followed the gradient poorly.", "The gradient at Ni1 and Ni2 is less sure than the known error says. In our repeats of gradients over 0.3 × 10²¹ V/m² that passed our other checks, our DFT code's and VASP's sizes differed by over a quarter at 17 of 48 sites of Ni and 12 of 44 of Ir, against 4% of all others.", "At Zr, Ni1 and Ni2, a coarser mesh of k-points may change the gradient by up to a quarter, or by 0.04 × 10²¹ V/m² where it is small.", "Where the asymmetry is near 1, Vzz's sign and axis say little.", "The remaining notes are on the crystal's structure and ground state.", "Another structure of this formula, one from Alexandria in space group I4/mmm, lies 22 meV per atom below the crystal."]}, "run_times": {"this_property": ["Our DFT code, r²SCAN single point with electric field gradients, 2 runs (10 atoms): 30 s (1,800 k-points) and 62 s (3,888 k-points) on 16 vCPUs (Intel Xeon).", "Our DFT code, r²SCAN single point (10 atoms, 864 k-points): 74 s on 4 vCPUs (Intel Xeon).", "Together these used 29 vCPU-minutes."]}}